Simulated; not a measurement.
{"formula": "CoSnO3", "space_group": "R3c", "property": "lattice thermal conductivity", "of": {"temperature_K": 600}, "method": {"name": "the phonons' Boltzmann equation with three-phonon, four-phonon and isotope scattering but none by spins, and wave-like tunnelling between branches, on forces from r²SCAN+U", "program": "The DFT code, phono3py 4.13 and FourPhonon 1.3, with our own scripts for the force constants", "known_error": "In our test of r²SCAN near 300 K on 44 crystals that are bonded in three dimensions, it lay typically 13% above single crystals' measured values and 50% above polycrystals', and one in ten was off by a factor of 2. None of those was a metal or a magnet, or held hydrogen."}, "notes": ["The crystal is taken as perfectly ordered, and any mixing of its elements on one kind of site, as in a solid solution, would usually lower the conductivity, and greatly if their masses differ widely.", "The conductivity is a mean over directions, for the perfect lattice as it is at 0 K, whether or not that survives to this temperature.", "The force constants were fitted to the forces in 142 randomly displaced supercells, with Born charges found by perturbation theory with PBEsol+U, on the crystal as relaxed in that, with a U of 3.32 eV on Co.", "The forces are those of the antiferromagnetic state that was calculated, at 0 K. Heat that the spins carry is left out, and so is their scattering of phonons. That scattering would lower the lattice's part, above all where the spins are disordered. In our test at 300 K, MnF₂, MnO and MnTe, and NiO and Fe₂O₃ with a U, came out at 0.7 to 1.4 times their measured conductivities, but Cr₂O₃ at 3.4 times.", "The strongest bonds set the cubic forces' share, which says little of a loosely held atom.", "The carriers' medians are weighted by the heat that each mode carries, and that of the free path needn't be the product of the other two. These medians follow whichever modes still carry the heat, so more scattering can raise them.", "Branches are counted from the lowest at each wavevector.", "The phonons' mesh has 1,089 wavevectors, and a listed mode's share of the heat is that of all its equivalent wavevectors together. The modes nearest Γ also stand for the longer waves that the mesh misses, so their shares, and those of the lowest frequencies, depend on the mesh.", "Tunnelling between branches is in the conductivity, and is left out of the shares of the heat and of the medians.", "The heat capacity and the diffusivity too are the vibrations' alone.", "Wavevectors q are in the reciprocal axes of the conventional cell.", "The values leave out spin–orbit coupling.", "The remaining notes are on the crystal's structure and ground state.", "In our tests on oxides, the gap in r²SCAN with a U missed measured ones by 0.5 eV on average, and was about as often too wide as too narrow.", "r²SCAN+U can choose the wrong magnetic order, or give one to a crystal that really has none."], "structure": {"cell": {"a": 5.285, "c": 13.996}, "sites": [["Co", "6a", 0, 0, 0], ["Sn", "6a", 0, 0, 0.2128], ["O", "18b", 0.0382, 0.3601, 0.2796]], "relaxed_in": "r²SCAN+U (U = 2.3 eV on Co)", "starting_structure": "a calculated one from the Alexandria database"}, "values": {"conductivity_W_per_m_K": 6.4, "conductivity_by_axis_W_per_m_K": {"a": 6.3, "b": 6.3, "c": 6.8}, "isotopically_pure_conductivity_W_per_m_K": 6.5, "conductivity_in_100_nm_grains_W_per_m_K": 4.4, "conductivity_by_axis_within_one_100_nm_grain_W_per_m_K": {"a": 4.3, "b": 4.3, "c": 4.5}, "frequency_below_which_heat_is_carried_in_100_nm_grains_cm-1": {"50%": 93, "90%": 226}, "percent_of_heat_by_the_lowest_three_branches_in_100_nm_grains": 72, "lattice_thermal_diffusivity_mm2_per_s": 1.9, "isochoric_heat_capacity_MJ_per_m3_K": 3.42, "heat_carriers": {"median_free_path_nm": 32, "median_speed_km_per_s": 3.4, "median_lifetime_ps": 8.6, "percent_of_heat_capacity_that_carries_half_the_heat": 0.52}, "frequency_below_which_heat_is_carried_cm-1": {"50%": 68, "90%": 198}, "percent_of_heat_by_frequency_cm-1": {"0 to 50": 34, "50 to 100": 35, "100 to 150": 15, "150 to 200": 6, "200 to 250": 4, "250 to 300": 2, "over 300": 4}, "percent_of_heat_by_branch": {"1": 25, "2": 27, "3": 29, "4": 3, "5": 2, "6": 2, "7 to 30": 12}, "modes_that_carry_the_most_heat": [{"branch": 3, "at": "q = (1/11, 0, 0)", "equivalent_wavevectors": 6, "frequency_cm-1": 46, "speed_km_per_s": 6.9, "lifetime_ps": 29, "percent_of_heat": 7.6}, {"branch": 2, "at": "q = (1/11, 0, 0)", "equivalent_wavevectors": 6, "frequency_cm-1": 24, "speed_km_per_s": 3.6, "lifetime_ps": 79, "percent_of_heat": 5.6}, {"branch": 3, "at": "q = (0, 0, 1/3)", "equivalent_wavevectors": 2, "frequency_cm-1": 50, "speed_km_per_s": 6.2, "lifetime_ps": 52, "percent_of_heat": 5.0}, {"branch": 1, "at": "q = (1/11, 0, 1/3)", "equivalent_wavevectors": 6, "frequency_cm-1": 36, "speed_km_per_s": 3.4, "lifetime_ps": 63, "percent_of_heat": 4.2}, {"branch": 1, "at": "q = (0, 1/11, 1/3)", "equivalent_wavevectors": 6, "frequency_cm-1": 36, "speed_km_per_s": 3.4, "lifetime_ps": 53, "percent_of_heat": 3.4}, {"branch": 1, "at": "q = (1/11, 0, 0)", "equivalent_wavevectors": 6, "frequency_cm-1": 24, "speed_km_per_s": 3.5, "lifetime_ps": 36, "percent_of_heat": 2.5}, {"branch": 3, "at": "q = (1/11, 0, 1/3)", "equivalent_wavevectors": 6, "frequency_cm-1": 68, "speed_km_per_s": 6.3, "lifetime_ps": 9.9, "percent_of_heat": 2.2}, {"branch": 3, "at": "q = (0, 1/11, 1/3)", "equivalent_wavevectors": 6, "frequency_cm-1": 68, "speed_km_per_s": 6.3, "lifetime_ps": 9.1, "percent_of_heat": 2.0}], "heat_capacity_weighted_anharmonic_linewidth_percent_of_frequency": 3.6, "cubic_forces_at_classical_thermal_displacements_percent_of_harmonic": 21, "four_phonon_percent_of_heat_carrying_phonons_scattering": 9, "tunnelling_percent_of_conductivity": 8}, "ground_state": {"method": "r²SCAN+U", "program": "dft", "energy_above_hull_meV_per_atom": 11, "magnetic_order": "antiferromagnetic"}, "notes_on_the_results": {"notes": ["The conductivity would be 10% higher without four-phonon scattering, and unchanged in the relaxation-time approximation.", "Our own correction for the longest sound waves, which phono3py's mesh samples poorly, gives 14% of the conductivity.", "The grains' walls are taken to scatter every phonon. The conductivity in grains includes 0.50 W/(m K) of tunnelling, which was calculated again with the walls' scattering added to the modes' widths. The values by axis within one grain include tunnelling.", "Tunnelling isn't calculated again for the mean values without four-phonon scattering and with one isotope of each element, but is held at 0.50 W/(m K).", "By the fitted force constants, the lowest optical mode at Γ is 145 cm⁻¹, moving the atoms mostly along c, with 67% of its kinetic energy on Co and 31% on Sn; and the lowest mode of the waves that double the cell, at q = (0, 1/2, 1), is 101 cm⁻¹, with 58% of its kinetic energy on Sn, 27% on Co and 15% on O. A mode can be low because its atoms are heavy, so these shares needn't show which atom is held most loosely.", "A separate calculation of its harmonic spectrum, by frozen waves, found no imaginary mode at its own wavevectors."]}, "run_times": {"this_property": ["Drawing of randomly displaced supercells: 1 s on 4 vCPUs (AMD EPYC).", "r²SCAN+U single point, 146 runs (spin-polarised): from 12 s (30 atoms, 18 k-points) to 48 s (50 atoms, 20 k-points) on 16 vCPUs, summing to 62 min.", "PBEsol+U single point, 6 runs (10 atoms, spin-polarised): from 9 s (4×4×4 k-mesh, light settings) to 31 s (8×8×8 k-mesh) on 4 vCPUs (AMD EPYC), summing to 97 s.", "PBEsol+U search for the lowest filling of the orbitals, 2 runs (10 atoms, 3×3×3 k-mesh, spin-polarised, light settings): 5 to 17 s each on 4 vCPUs (AMD EPYC).", "PBEsol+U relaxation (10 atoms, 108 k-points, spin-polarised, 6 steps): 27 s on 4 vCPUs (AMD EPYC).", "PBEsol+U relaxation (10 atoms, 196 k-points, spin-polarised, 2 steps): 9 s on 16 vCPUs (AMD EPYC).", "PBEsol+U single point with band energies (10 atoms, 7×7×7 k-mesh, bands at 175 k-points, spin-polarised): 17 s on 16 vCPUs (AMD EPYC).", "PBEsol+U single point with band energies (10 atoms, 7×7×7 k-mesh, bands at 10 k-points, spin-polarised): 21 s on 4 vCPUs (AMD EPYC).", "PBEsol+U DFPT permittivity and Born charges with their ground state (10 atoms, 6×6×6 k-mesh, further k-points of its own for the field's response, spin-polarised): 2.2 min on 16 vCPUs (AMD EPYC).", "phono3py and FourPhonon, phonon Boltzmann transport with three-phonon scattering and randomly sampled four-phonon processes, after a fit of force constants to given forces (10 atoms, 1,089 three-phonon q-points): 4.7 min on 16 vCPUs (AMD EPYC).", "Together these used 19 vCPU-hours."]}}